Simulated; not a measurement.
{"formula": "K2CdZrO4", "space_group": "P2/m", "property": "band gap", "method": {"name": "HSE06, without phonons or spin–orbit coupling, but for the values that name the coupling", "program": "dft", "known_error": "In our tests on 31 oxides and halides of Zn, Cd, Ga, In, Ge, Sn or Sb, HSE06's gap was nearly always narrower than the measured one, by 0.55 eV on average."}, "notes": ["Coordinates of k are in the reciprocal axes of the conventional cell."], "structure": {"cell": {"a": 5.894, "b": 3.304, "c": 6.464, "beta": 108.71}, "sites": [["K", "1a", 0, 0, 0], ["K", "1e", 0.5, 0.5, 0], ["Cd", "1f", 0, 0.5, 0.5], ["Zr", "1g", 0.5, 0, 0.5], ["O", "2m", 0.2592, 0, 0.6814], ["O", "2n", 0.3022, 0.5, 0.3098]], "relaxed_in": "r²SCAN", "starting_structure": "a calculated one from the Alexandria database"}, "values": {"band_gap_eV": 3.95, "gap_type": "indirect", "valence_top_at": "zone-boundary point k = (0.5, 0, 0)", "conduction_bottom_at": "Γ", "least_direct_gap_eV": 4.49, "least_direct_gap_at": "Γ", "band_gap_with_spin_orbit_eV": 3.94}, "ground_state": {"method": "r²SCAN", "program": "dft", "energy_above_hull_meV_per_atom": 14, "band_gap_eV": 3.04, "magnetic_order": "none"}, "notes_on_the_results": {"notes": ["The gap with spin–orbit coupling is HSE06's, less the 0.01 eV that the coupling takes from the gap in r²SCAN on this structure."]}, "run_times": {"this_property": ["HSE06 single point with band energies (8 atoms, 50 k-points, bands at 5 k-points): 10 s on 16 vCPUs (Intel Xeon).", "r²SCAN+SOC single point with band energies (8 atoms, 80 k-points, with a search for the band edges over many further k-points): 7 s on 16 vCPUs (AMD EPYC).", "Together these used 4.5 vCPU-minutes.", "Of these, the runs added for a study of the band edges with spin–orbit coupling (methods run: r²SCAN+SOC) used 1.9 vCPU-minutes.", "A calculation may also rest on runs that weren't added for it."]}}